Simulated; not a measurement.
{"formula": "CaScAgIn", "space_group": "F-43m", "property": "Bader charges", "method": {"name": "r²SCAN, with Bader's analysis of the density", "program": "our DFT code", "known_error": "In our tests on over 100 crystals, our DFT code's and VASP's mean charges of an element differed by 0.01 e in the median, and by about 0.3 e at most, in perchlorates, where our DFT code's match a calculation with all the electrons."}, "notes": ["A Bader charge is not an oxidation state: in a salt it's usually smaller, and in an alloy it also counts how the atoms share the space.", "Our own script averages the atoms' charges, and gives any maximum of the density on a bond between two like atoms of a non-metal or metalloid to those atoms.", "Electrons between the atoms, as in an electride, count as an atom's unless the density has a maximum there."], "values": {"mean_charges_e": {"Ca": 1.33, "Sc": 1.43, "Ag": -1.23, "In": -1.53}, "mean_basin_volumes_Å3": {"Ca": 13.8, "Sc": 14.3, "Ag": 30.5, "In": 36.0}}, "structure": {"cell": {"a": 7.233}, "sites": [["Ca", "4a", 0, 0, 0], ["Sc", "4b", 0.5, 0.5, 0.5], ["Ag", "4c", 0.25, 0.25, 0.25], ["In", "4d", 0.75, 0.75, 0.75]], "relaxed_in": "r²SCAN", "starting_structure": "a calculated one from the Alexandria database"}, "ground_state": {"method": "r²SCAN", "program": "our DFT code", "energy_above_hull_meV_per_atom": 61, "magnetic_order": "none"}, "run_times": {"this_property": ["Our DFT code, r²SCAN single point with Bader charges (4 atoms, 13×13×13 k-mesh): 12 s on 4 vCPUs (AMD EPYC)."]}}